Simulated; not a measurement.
{"formula": "GaSb", "space_group": "F-43m", "property": "point defect", "of": {"defect": "Sn on Ga's site"}, "method": {"name": "HSE06 supercell at one k-point, with the atoms relaxed from where r²SCAN+rVV10 left them after a search in PBEsol, and corrected for its size, with r²SCAN+rVV10's changes of energy in a larger supercell of 128 atoms", "program": "VASP 6.6.1, with our DFT code for the band gap and the permittivities, and pydefect 0.10.1 for the correction", "known_error": "Twenty donors' levels were 0.13 eV from measured ones on average, but the eight deeper than 0.1 eV were 0.3 off and the worst 1.2; those tests had no larger supercell and no relaxation in the hybrid."}, "notes": ["A DX centre isn't ruled out, since the search has missed that deep state of charge −1 in other such donors. Only the nearest neighbours are listed, so longer bonds may be left out.", "A shallow level's depth isn't the hybrid's own, since the model takes its mass and permittivity from the study in r²SCAN.", "The remaining notes are on the crystal's structure and ground state.", "Without spin–orbit coupling, a narrow gap in r²SCAN+rVV10 of a compound of Sb, Te, Hg or Tl can be too wide as well as too narrow.", "With spin–orbit coupling a gap in r²SCAN+rVV10 is usually too narrow, so it needn't be nearer the real one than the gap without."], "structure": {"cell": {"a": 6.104}, "sites": [["Ga", "4a", 0, 0, 0], ["Sb", "4c", 0.25, 0.25, 0.25]], "relaxed_in": "r²SCAN+rVV10", "starting_structure": "a calculated one from the Materials Project"}, "values": {"host_band_gap_eV": 0.87, "stable_charges": [1, 0], "further_charges_may_be_stable": true, "transition_levels": [{"charges": "+1/0", "above_valence_band_eV": 0.87, "below_conduction_band_eV": 0.0, "kind": "shallow donor"}]}, "ground_state": {"method": "r²SCAN+rVV10", "program": "our DFT code", "energy_above_hull_meV_per_atom": 0, "magnetic_order": "none"}, "notes_on_the_results": {"notes": ["Charges from +1 to −1 were calculated, in a supercell of 54 atoms whose images lie 12.9 Å apart. There, at one mean-value k-point, away from Γ, VASP relaxed ten defect structures with PBEsol, and then, with r²SCAN+rVV10, the best at each charge that the defect held. A relaxation stops, often at its first step in the second functional, once it is predicted to gain under 4 meV more in the first or 8 meV in the second, and that gain is counted. One that runs out of steps may have up to 50 meV left. The size correction (after Kumagai and Oba) uses a static permittivity of 16.2. Across a direct gap of only 0.52 eV that permittivity may be too large, and so the correction too small.", "VASP then relaxed the perfect cell and three of the defect's structures in HSE06, on the same lattice but without dispersion forces. The perfect cell's atoms hardly moved. The valence-band top is the perfect cell's highest level, moved by r²SCAN's step from its k-point to the true top, and the gap of 0.9 eV is HSE06's by our DFT code. These values leave out spin–orbit coupling, which narrows the ground state's gap by 0.22 eV.", "With r²SCAN+rVV10, VASP also relaxed the states that are stable or nearly so in a larger supercell, of 128 atoms whose images lie 17.3 Å apart, and corrected them likewise. That changed their energies by −0.01 eV at +1. HSE06 wasn't run in that cell, and its energies at those charges are given the same changes.", "As the Fermi level rises through the gap, the defect's charge goes from +1 to 0. (+1/0) is shallow: no deeper state of its electron was found, and a hydrogen-like model with a calculated band mass of 0.056 free-electron masses binds it by under 0.01 eV. No negative state was found to be stable in the gap (though the crossing (+1/−1) lies only 0.40 eV inside the conduction band).", "Counting from the valence-band top, the study from r²SCAN+rVV10's energies, in the same gap, has (+1/0) shallow, under 0.01 eV from the conduction-band bottom by a hydrogen-like model.", "At a charge of +1, it has 4 Sb at 2.78 Å, where Ga had 4 Sb at 2.64 Å.", "At a charge of −1 it can rearrange, but the best such structure that was found misses being stable by 0.79 eV where it comes nearest: it has 3 Sb at 2.81 Å and 3 Ga at 3.24 to 3.28 Å, where Ga had 4 Sb at 2.64 Å, and lies 1.7 Å off the site.", "The defect's own relaxation in HSE06 gained 0.00 eV at +1, 0.02 eV at 0 and 0.02 eV at −1."]}, "run_times": {"this_property": ["Our DFT code, r²SCAN single point, 2 runs (2 atoms): 3 s (6×6×6 k-mesh) and 4 s (9×9×9 k-mesh) on 4 vCPUs (AMD EPYC).", "Our DFT code, r²SCAN single point with band energies, 3 runs (2 atoms, 7×7×7 k-mesh): from 3 s (bands at 9 k-points) to 5 s (bands at 83 k-points) on 4 vCPUs (AMD EPYC), summing to 12 s.", "Our DFT code, HSE06 single point with band energies (2 atoms, 7×7×7 k-mesh, bands at 3 k-points): 19 s on 16 vCPUs (AMD EPYC).", "Our DFT code, r²SCAN DFPT Γ-point phonons, permittivity and Born charges with their ground state (2 atoms, 9×9×9 k-mesh, 9×9×9 k-mesh for the density and further k-points of its own for the field's response): 13 s on 4 vCPUs (AMD EPYC).", "pydefect, finite-size charge corrections, 15 runs: 2 to 3 s each on 4 vCPUs, summing to 31 s.", "Its runs, timed or not, include those on the perfect crystal, and the semilocal search for the defect's structures."]}}